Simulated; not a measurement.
{"material": "Hf₃Si₂ on 3C-SiC(001)", "family": "contacts to silicon carbide", "design": {"semiconductor": "3C-SiC", "face": "(001)", "contact": "Hf3Si2"}, "name": "Hf₃Si₂ on 3C-SiC(001)", "semiconductor": "3C-SiC", "semiconductor_face": "(001)", "contact": "Hf3Si2", "contact_structure": "U₃Si₂ type", "contact_space_group": "P4/mbm", "spin": "none, so any magnetic order is left out", "terminating_element": null, "segregated_element": null, "method": "Periodic cells of alternating semiconductor and contact, each with two interfaces and its own orientation of the contact, which takes the strain. The learned potential PET-MAD chose each cell's endings and arrangement. Our DFT code then relaxed all but the semiconductor's middle in r²SCAN (PAW, 480 eV). A barrier joins r²SCAN's Fermi level to the bulk's HSE06 band edges through the electrostatic potential in that middle, with spin–orbit coupling in the valence edge. It and the interface energy are means of the cell's two interfaces. The interface energy is against the bulk semiconductor and the strained contact, whose strain energy is the learned potential's, at the chemical potentials given, which are in the middle of any range that is left free, and against the pure element for any added atoms. That with no reservoir has each cell at the potentials that favour it least, of those that the two crystals allow. A relaxation has settled once its forces are under 0.12 eV/Å and the next step promises under 0.03 eV, or once they are under 0.35 eV/Å and two steps have gained under 0.03 eV.", "check_against_measurements": {"summary": "This method failed its comparison with measurements on such contacts. Against 8 published barriers of cleanly laid or reacted contacts on bare 6H-SiC, it was 0.39 eV off (root mean square), and 0.18 eV too high on average. Seven more, on oxygen-covered 3C-SiC, were 0.71 eV too low. Over all 15, the difference between two contacts was 0.51 eV off, which is worse than the 0.41 eV of predicting none, and had the right sign in only 12 of 23 pairs that differ by 0.2 eV or more. Most compounds, and interface energies, are unchecked. The calculated gaps are 0.11 to 0.14 eV under the measured ones in Hara's thesis (Kyoto University). So these values are this method's, and aren't known to be a real contact's.", "properties": {}}, "notes": ["with one cell, the barrier is that of the arrangement found, and another search could give a different one", "every interface is clean and at 0 K; the search lets the outer 3 to 4 Å of each crystal mix, which for a reactive metal can take up most or all of the contact, as that may be only 11 Å thick", "the search is short and can miss the lowest arrangement, and the barriers have no image lowering or band bending", "the k-mesh is shifted to leave out the zone's centre, so states at a band's very edge aren't sampled; a negative barrier means that the Fermi level lies in the band, and its size is rough", "VASP supplied the band edges' small steps from the k-mesh to the true extrema, and the spin–orbit shift"], "electron_barrier_eV": 0.84, "hole_barrier_eV": 1.38, "hse06_band_gap_eV": 2.22, "interface_energy_J_per_m2": 1.62, "interface_energy_with_no_reservoir_J_per_m2": 1.76, "values_are": "means over the cells", "cells_without_a_result": 0, "barrier_standard_error_eV": 0.27, "barrier_standard_error_is": "from the 0.27 eV by which such a contact's cells usually scatter", "chemical_potentials_against_the_elements_eV": {"Si": -0.36, "C": -0.36, "Hf": -1.17}, "cells": [{"contact_face": "(001)", "contact_strains_percent": [-1.7, -1.7], "area_angstrom2": 47.4, "formula": "C47Hf22Si64", "electron_barrier_eV": 0.84, "hole_barrier_eV": 1.38, "interface_energy_J_per_m2": 1.62, "k_mesh": [4, 4, 1], "largest_force_eV_per_angstrom": 0.094, "relaxation_settled": true, "thickest_mixed_layer_angstrom": 0.0, "contact_atoms": 34, "contact_atoms_over_3.6_angstrom_from_the_semiconductors": 14, "structure_from_the_learned_potential": {"lattice_angstrom": [[3.079, 6.157, 0.0], [-6.157, 3.079, 0.0], [-3.065, -0.01, 35.666]], "species": ["Hf", "Hf", "Si", "Si", "Si", "Si", "Hf", "Hf", "Hf", "Hf", "C", "Si", "Si", "Si", "Si", "Si", "Si", "C", "C", "C", "C", "C", "Si", "Si", "Si", "Si", "Si", "C", "C", "C", "C", "C", "Si", "Si", "Si", "Si", "Si", "C", "C", "C", "C", "C", "Si", "Si", "Si", "Si", "Si", "C", "C", "C", "C", "C", "Si", "Si", "Si", "Si", "Si", "C", "C", "C", "C", "C", "Si", "Si", "Si", "Si", "Si", "C", "C", "C", "C", "C", "Si", "Si", "Si", "Si", "Si", "C", "C", "C", "C", "C", "Si", "Si", "Si", "Si", "Si", "C", "C", "C", "C", "C", "Si", "Si", "Si", "Si", "Si", "C", "C", "C", "C", "C", "Si", "Si", "Si", "Si", "Si", "Si", "C", "Hf", "Hf", "Hf", "Hf", "Si", "Si", "Si", "Si", "Hf", "Hf", "Hf", "Hf", "Hf", "Hf", "Si", "Si", "Si", "Si", "Hf", "Hf", "Hf", "Hf", "Hf", "Hf"], "cartesian_positions_angstrom": [[1.538, 6.166, -14.879], [-3.079, 4.627, -14.649], [-4.968, 2.691, -14.653], [-1.188, 6.559, -14.651], [1.15, 3.431, -14.637], [-1.148, 2.743, -14.64], [-0.321, 4.798, -12.759], [0.321, 1.377, -12.761], [-2.932, 1.886, -12.755], [-3.226, 7.373, -12.751], [1.539, 6.167, -12.644], [-3.078, 4.625, -11.971], [-1.536, 7.702, -10.461], [1.479, 4.584, -10.429], [-1.487, 1.582, -10.429], [-4.796, 4.617, -10.276], [-1.359, 4.629, -10.276], [1.538, 6.162, -9.32], [-1.532, 6.196, -9.262], [-4.626, 3.049, -9.263], [-1.517, 3.081, -9.23], [1.514, 3.086, -9.23], [0.014, 6.184, -8.187], [3.064, 6.139, -8.188], [-3.079, 3.078, -8.185], [-3.079, 6.167, -8.186], [-0.0, 3.083, -8.134], [-3.079, 4.622, -7.096], [-3.073, 1.548, -7.08], [-3.085, 7.696, -7.08], [0.001, 4.64, -7.078], [-0.004, 1.525, -7.078], [-1.54, 7.699, -5.995], [-1.542, 4.626, -5.995], [-4.616, 4.614, -5.996], [-1.539, 1.54, -5.987], [1.538, 4.621, -5.987], [-4.616, 3.079, -4.9], [1.538, 3.077, -4.901], [1.539, 6.159, -4.895], [-1.539, 3.084, -4.901], [-1.541, 6.161, -4.9], [0.0, 6.157, -3.81], [-3.079, 3.079, -3.81], [-3.079, 6.157, -3.81], [0.0, 0.0, -3.81], [0.0, 3.079, -3.81], [-3.079, 1.539, -2.721], [-3.079, 4.618, -2.721], [-3.079, 7.696, -2.721], [0.0, 1.539, -2.721], [0.0, 4.618, -2.721], [1.539, 4.618, -1.633], [-1.539, 1.539, -1.633], [-1.539, 4.618, -1.633], [-1.539, 7.696, -1.633], [-4.618, 4.618, -1.633], [1.539, 6.157, -0.544], [-1.539, 3.079, -0.544], [-1.539, 6.157, -0.544], [-4.618, 3.079, -0.544], [1.539, 3.079, -0.544], [-3.079, 6.157, 0.544], [0.0, 0.0, 0.544], [0.0, 3.079, 0.544], [0.0, 6.157, 0.544], [-3.079, 3.079, 0.544], [-3.079, 7.696, 1.633], [0.0, 1.539, 1.633], [0.0, 4.618, 1.633], [-3.079, 1.539, 1.633], [-3.079, 4.618, 1.633], [-1.539, 4.618, 2.721], [-1.539, 7.696, 2.721], [-4.618, 4.618, 2.721], [1.539, 4.618, 2.721], [-1.539, 1.539, 2.721], [-1.539, 6.157, 3.81], [-4.618, 3.079, 3.81], [1.539, 3.079, 3.81], [1.539, 6.157, 3.81], [-1.539, 3.079, 3.81], [-0.004, 3.075, 4.905], [-0.002, 6.156, 4.899], [-3.078, 3.077, 4.905], [-3.076, 6.156, 4.899], [0.004, 0.001, 4.905], [-3.061, 7.693, 5.987], [-0.018, 4.618, 5.988], [0.005, 7.689, 5.992], [-3.083, 4.621, 5.992], [0.0, 1.538, 6.004], [1.54, 4.615, 7.045], [-1.544, 1.535, 7.096], [-4.612, 4.616, 7.096], [-1.517, 7.68, 7.099], [-1.561, 4.628, 7.1], [1.537, 6.13, 8.144], [1.542, 3.1, 8.143], [-4.585, 3.069, 8.175], [-1.572, 3.081, 8.175], [-1.54, 6.155, 8.232], [-0.005, 3.254, 9.187], [-3.073, 9.05, 9.188], [0.036, 6.1, 9.341], [-3.116, 6.219, 9.342], [-3.079, 3.068, 9.369], [0.01, 1.534, 10.888], [-1.529, 6.148, 11.55], [-3.405, 4.757, 11.661], [-2.73, 1.39, 11.662], [-0.157, 4.292, 11.672], [-2.892, 8.014, 11.673], [-4.261, 6.541, 13.548], [1.21, 5.762, 13.548], [-1.921, 3.425, 13.562], [-4.212, 2.723, 13.564], [0.011, 1.536, 13.566], [-1.528, 6.153, 13.79], [-0.041, 4.057, 15.428], [-3.01, 8.25, 15.427], [-2.504, 1.478, 15.429], [-3.625, 4.671, 15.429], [1.171, 5.75, 17.29], [-4.203, 2.693, 17.288], [-1.927, 3.458, 17.288], [-4.222, 6.555, 17.291], [-1.526, 6.154, 17.29], [0.012, 1.535, 17.29], [-0.044, 4.053, 19.15], [-3.006, 8.255, 19.151], [-2.506, 1.482, 19.15], [-3.622, 4.67, 19.15]]}, "structure_relaxed_in_r2scan": {"lattice_angstrom": [[3.079, 6.157, 0.0], [-6.157, 3.079, 0.0], [-3.067, -0.009, 35.579]], "species": ["Hf", "Hf", "Si", "Si", "Si", "Si", "Hf", "Hf", "Hf", "Hf", "C", "Si", "Si", "Si", "Si", "Si", "Si", "C", "C", "C", "C", "C", "Si", "Si", "Si", "Si", "Si", "C", "C", "C", "C", "C", "Si", "Si", "Si", "Si", "Si", "C", "C", "C", "C", "C", "Si", "Si", "Si", "Si", "Si", "C", "C", "C", "C", "C", "Si", "Si", "Si", "Si", "Si", "C", "C", "C", "C", "C", "Si", "Si", "Si", "Si", "Si", "C", "C", "C", "C", "C", "Si", "Si", "Si", "Si", "Si", "C", "C", "C", "C", "C", "Si", "Si", "Si", "Si", "Si", "C", "C", "C", "C", "C", "Si", "Si", "Si", "Si", "Si", "C", "C", "C", "C", "C", "Si", "Si", "Si", "Si", "Si", "Si", "C", "Hf", "Hf", "Hf", "Hf", "Si", "Si", "Si", "Si", "Hf", "Hf", "Hf", "Hf", "Hf", "Hf", "Si", "Si", "Si", "Si", "Hf", "Hf", "Hf", "Hf", "Hf", "Hf"], "cartesian_positions_angstrom": [[1.539, 6.163, -14.873], [-3.078, 4.623, -14.635], [-4.975, 2.706, -14.645], [-1.182, 6.541, -14.645], [1.156, 3.434, -14.629], [-1.156, 2.735, -14.629], [-0.334, 4.806, -12.766], [0.333, 1.362, -12.766], [-2.927, 1.868, -12.755], [-3.23, 7.378, -12.755], [1.54, 6.162, -12.645], [-3.078, 4.623, -11.994], [-1.539, 7.699, -10.446], [1.522, 4.575, -10.412], [-1.524, 1.588, -10.412], [-4.783, 4.615, -10.27], [-1.375, 4.626, -10.269], [1.539, 6.16, -9.326], [-1.536, 6.188, -9.259], [-4.622, 3.052, -9.26], [-1.517, 3.081, -9.228], [1.516, 3.081, -9.228], [0.013, 6.179, -8.183], [3.065, 6.139, -8.183], [-3.077, 3.078, -8.173], [-3.08, 6.161, -8.173], [-0.0, 3.08, -8.126], [-3.079, 4.62, -7.088], [-3.072, 1.544, -7.081], [-3.085, 7.695, -7.081], [0.005, 4.637, -7.078], [-0.006, 1.524, -7.077], [-1.539, 7.698, -5.994], [-1.54, 4.625, -5.992], [-4.618, 4.613, -5.992], [-1.54, 1.538, -5.984], [1.539, 4.621, -5.985], [-4.616, 3.077, -4.902], [1.538, 3.077, -4.903], [1.539, 6.158, -4.896], [-1.538, 3.082, -4.903], [-1.541, 6.16, -4.902], [0.0, 6.157, -3.81], [-3.079, 3.079, -3.81], [-3.079, 6.157, -3.81], [0.0, 0.0, -3.81], [0.0, 3.079, -3.81], [-3.079, 1.539, -2.721], [-3.079, 4.618, -2.721], [-3.079, 7.696, -2.721], [0.0, 1.539, -2.721], [0.0, 4.618, -2.721], [1.539, 4.618, -1.633], [-1.539, 1.539, -1.633], [-1.539, 4.618, -1.633], [-1.539, 7.696, -1.633], [-4.618, 4.618, -1.633], [1.539, 6.157, -0.544], [-1.539, 3.079, -0.544], [-1.539, 6.157, -0.544], [-4.618, 3.079, -0.544], [1.539, 3.079, -0.544], [-3.079, 6.157, 0.544], [0.0, 0.0, 0.544], [0.0, 3.079, 0.544], [0.0, 6.157, 0.544], [-3.079, 3.079, 0.544], [-3.079, 7.696, 1.633], [0.0, 1.539, 1.633], [0.0, 4.618, 1.633], [-3.079, 1.539, 1.633], [-3.079, 4.618, 1.633], [-1.539, 4.618, 2.721], [-1.539, 7.696, 2.721], [-4.618, 4.618, 2.721], [1.539, 4.618, 2.721], [-1.539, 1.539, 2.721], [-1.539, 6.157, 3.81], [-4.618, 3.079, 3.81], [1.539, 3.079, 3.81], [1.539, 6.157, 3.81], [-1.539, 3.079, 3.81], [-0.004, 3.079, 4.901], [-0.003, 6.157, 4.896], [-3.078, 3.078, 4.904], [-3.076, 6.156, 4.896], [0.005, -0.001, 4.901], [-3.062, 7.69, 5.989], [-0.016, 4.623, 5.989], [0.005, 7.689, 5.993], [-3.082, 4.624, 5.993], [0.001, 1.538, 5.997], [1.54, 4.617, 7.038], [-1.539, 1.537, 7.085], [-4.616, 4.618, 7.085], [-1.518, 7.682, 7.094], [-1.559, 4.63, 7.095], [1.541, 6.133, 8.141], [1.539, 3.101, 8.141], [-4.588, 3.073, 8.173], [-1.567, 3.081, 8.173], [-1.538, 6.156, 8.238], [-0.005, 3.242, 9.184], [-3.072, 9.07, 9.184], [0.047, 6.139, 9.325], [-3.124, 6.174, 9.325], [-3.077, 3.076, 9.361], [0.008, 1.537, 10.91], [-1.531, 6.154, 11.565], [-3.393, 4.767, 11.673], [-2.747, 1.384, 11.672], [-0.174, 4.282, 11.683], [-2.887, 8.027, 11.684], [-4.258, 6.537, 13.551], [1.2, 5.771, 13.551], [-1.908, 3.433, 13.566], [-4.23, 2.718, 13.566], [0.01, 1.536, 13.554], [-1.529, 6.154, 13.794], [-0.032, 4.067, 15.404], [-3.026, 8.241, 15.404], [-2.518, 1.484, 15.397], [-3.618, 4.666, 15.398], [1.162, 5.765, 17.252], [-4.218, 2.687, 17.254], [-1.917, 3.463, 17.254], [-4.218, 6.542, 17.252], [-1.528, 6.154, 17.252], [0.011, 1.536, 17.254], [-0.04, 4.064, 19.107], [-3.016, 8.243, 19.106], [-2.52, 1.494, 19.1], [-3.615, 4.656, 19.1]]}}], "notes_on_the_results": {"notes": ["the search could add or remove atoms at the chemical potentials given, as if from a reservoir, and the interface energy includes what that gained; had the two crystals been their only source, with pure elements left over, the same cells would give 1.76 J/m², or less if those elements reacted in turn"]}, "run_times": ["structure search with the learned potential PET-MAD, 2 runs (133 to 135 atoms): 568 to 906 s each on 16 vCPUs (AMD EPYC).", "r²SCAN relaxation in our DFT code (133 atoms): 64 s on 16 vCPUs (AMD EPYC).", "r²SCAN single point in our DFT code (133 atoms): 302 s on 16 vCPUs (AMD EPYC)."]}